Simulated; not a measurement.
{"formula": "CoNiGe", "space_group": "Pnma", "property": "orbital make-up of the electronic states", "method": {"name": "r²SCAN, with Löwdin's projections of the states", "program": "our DFT code", "known_error": "In our tests on 61 crystals, our DFT code and VASP agreed within 0.05 eV on a centre and 1 point on a share nine times in ten, but another choice of orbitals often changes a share by 10 to 60% of itself, and typically moves a centre by 0.1 eV, or by 0.3 for an early metal's d and 0.7 for a metal's p."}, "notes": ["Our DFT code projects the states on free atoms' orbitals, made orthogonal by Löwdin's method, and our own script averages over energy, so counts and shares are approximate.", "A shell's centre is the mean energy of the middle 80% of its filled states, over all its element's atoms, and its marks are the means around their 10% and 90% points. Its count includes its share of the bonds, so a formally empty shell has one too.", "Energies are from the Fermi level, and states are counted down to −12 eV, or −17 for Ge 4s and Ge 4p. A shell may have gaps between its marks, so its centre is a mean and needn't be a level. Weight in a distant band can pull a mark far out, and the centre too.", "Densities of states are of both spins, and are converged to about 5%, except beside narrow peaks and in dips. Those at the Fermi level are averaged over about 0.1 eV, so beside a steep edge they take in its tail.", "The rest of the states lies in shells that aren't named, such as most elements' outer s, or in no orbital, as between the atoms. Most metals' empty p shells aren't projected on, so their neighbours' counts and shares take in part of that weight.", "The remaining notes are on the crystal's structure and ground state.", "r²SCAN puts the magnetic metals Cr, Fe and Co too low in energy beside many of their compounds, so one that has been made can seem unstable, most of all where that element is among its competing phases.", "r²SCAN can give a metal moments that are too large, or that the real one lacks, and can choose the wrong order."], "caution": "The crystal's structure or ground state is in some doubt; see the notes after the results.", "structure": {"cell": {"a": 4.99, "b": 3.828, "c": 7.216}, "sites": [["Co", "4c", 0.182, 0.25, 0.0652], ["Ni", "4c", 0.0358, 0.25, 0.7196], ["Ge", "4c", 0.209, 0.25, 0.3944]], "relaxed_in": "r²SCAN", "starting_structure": "a calculated one from the Alexandria database"}, "values": {"filled_shells": {"Co 3d": {"electrons_per_atom": 8.0, "centre_eV": -2.07, "lower_mark_eV": -4.4, "upper_mark_eV": -0.6}, "Ni 3d": {"electrons_per_atom": 8.9, "centre_eV": -2.12, "lower_mark_eV": -4.0, "upper_mark_eV": -0.8}, "Ge 4s": {"electrons_per_atom": 1.4, "centre_eV": -10.0, "lower_mark_eV": -12.0, "upper_mark_eV": -5.3}, "Ge 4p": {"electrons_per_atom": 3.1, "centre_eV": -4.73, "lower_mark_eV": -7.6, "upper_mark_eV": -1.8}}, "states_at_the_fermi_level_per_eV_per_atom": 0.55, "mean_states_per_eV_per_atom_in_ranges_from_the_fermi_level": {"−1.5 to 0 eV": 1.41, "−0.3 to 0 eV": 0.64, "0 to 0.3 eV": 0.49, "0 to 1.5 eV": 0.47}, "shares_at_the_fermi_level_percent": {"Co 3d": 47, "Ni 3d": 37, "Ge 4p": 11, "Ge 4s": 1, "the rest": 5}, "states_at_the_fermi_level_per_eV_per_atom_of_its_element": {"Co 3d": 0.77, "Ni 3d": 0.61, "Ge 4s": 0.02, "Ge 4p": 0.17}}, "ground_state": {"method": "r²SCAN", "program": "our DFT code", "energy_above_hull_meV_per_atom": 68, "magnetic_order": "antiferromagnetic"}, "notes_on_the_results": {"notes": ["Within 1.5 eV of the Fermi level the density of states, per eV and atom and averaged over about 0.1 eV, is highest (2.37) at −1.40 eV. Within 1.5 eV of the Fermi level it is lowest (0.36) at +1.25 eV.", "The remaining notes are on the crystal's structure and ground state.", "Learned potentials relaxed some other structures of this formula and put them higher, and DFT didn't calculate them, so one may still be lower.", "In its magnetic order, a distortion strains the crystal by up to 0.3% and shifts atoms by up to 0.01 Å, which is averaged out in the structure that is given."]}, "run_times": {"this_property": ["Our DFT code, r²SCAN single point with density of states (24 atoms, 210 k-points, 1,170-point k-mesh for the density of states, spin-polarised): 20 min on 16 vCPUs (Intel Xeon)."]}}